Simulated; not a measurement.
{"formula": "Pm6TeO12", "space_group": "R-3", "property": "effective masses", "method": {"name": "r²SCAN without spin–orbit coupling or phonons, as the bare bands' conductivity masses, averaged over each edge's carriers at 300 K", "program": "Our DFT code and BoltzTraP2 26.3.1"}, "notes": ["A carrier's mass is the harmonic mean over directions.", "The distance to the next band is the least at one k-point, among the states within 0.1 eV of the edge.", "Real 4f levels, which are left out, can lie within the gap, and then take the place of a band edge.", "Coordinates of k are in the reciprocal axes of the conventional cell.", "The remaining notes are on the crystal's structure and ground state.", "Pm is calculated as trivalent, with its 4f electrons held in the core, so their moment and levels are left out. Its PAW file is pslibrary's, regenerated with an added f projector that was set by agreement with VASP.", "The gap in r²SCAN is usually too narrow, but the 4f levels that are left out, above all Pr's and Tb's, can really lie inside a wide gap, and make the real one narrower still.", "The ground state's values with spin–orbit coupling are our DFT code's without it, plus the changes that VASP finds in r²SCAN, since our DFT code can't add it with our PAW files that hold 4f electrons in the core."], "caution": "Some of these results are doubtful; see the notes after them.", "values": {"electron_mass_mₑ": 0.85, "electron_masses_by_direction_mₑ": {"in the ab plane": 0.77, "along c": 1.1}, "electron_density_of_states_mass_mₑ": 0.81, "effective_density_of_conduction_states_at_300_K_per_cm3": 1.8e+19, "conduction_bottom_at": "Γ", "distance_to_the_next_conduction_band_eV": 1.53, "hole_mass_mₑ": 3.8, "hole_masses_by_direction_mₑ": {"in the ab plane": 2.9, "along c": 11}, "hole_density_of_states_mass_mₑ": 11, "effective_density_of_valence_states_at_300_K_per_cm3": 9.3e+20, "valence_top_at": "near k = (0.51, −0.4, 0.19)", "distance_to_the_next_valence_band_eV": 0.0}, "structure": {"cell": {"a": 10.094, "c": 9.652}, "sites": [["Pm", "18f", 0.0447, 0.255, 0.645], ["Te", "3a", 0, 0, 0], ["O", "18f", 0.0357, 0.226, 0.4033], ["O", "18f", 0.0419, 0.1808, 0.8914]], "relaxed_in": "r²SCAN", "starting_structure": "a calculated one from the Open Quantum Materials Database"}, "ground_state": {"method": "r²SCAN", "program": "our DFT code", "energy_above_hull_meV_per_atom": 0, "magnetic_order_without_4f_moments": "none"}, "notes_on_the_results": {"on_the_method": {"known_error": "We have no test on bands as narrow as its holes', whose masses depend strongly on the functional, and whose real carriers often hop as small polarons."}}, "run_times": {"this_property": ["Our DFT code, r²SCAN single point with band energies, 5 runs (19 atoms, 54 k-points): from 4 s (bands at 34 k-points) to 30 s (bands at 320 k-points) on 16 vCPUs, summing to 85 s.", "Our DFT code, r²SCAN single point with band energies, 2 runs (19 atoms, 54 k-points): 16 s (bands at 1 k-point) and 22 s (bands at 14 k-points) on 4 vCPUs (Intel Xeon).", "BoltzTraP2, band interpolation and Boltzmann transport (19 atoms, 6 bands, 519 irreducible k-points): 17 s on 4 vCPUs (Intel Xeon).", "Together these used 26 vCPU-minutes."]}}